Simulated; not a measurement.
{"formula": "SrLaGaO4", "space_group": "I4mm", "property": "point defect", "of": {"defect": "Li on Sr's site"}, "method": {"name": "HSE06 supercell at one k-point, with the atoms held where r²SCAN left them after a search in PBEsol, and corrected for its size", "program": "VASP 6.6.1, with our DFT code for the band gap and the permittivities, and pydefect 0.10.1 for the correction", "known_error": "Only two deep acceptors' levels were checked, which were 0.06 and 0.13 eV deeper than measured; it binds localised holes less deeply than our study in r²SCAN, by up to 2 eV in the widest gaps."}, "notes": ["Charges from +1 to −1 were calculated, in a supercell of 63 atoms whose images lie 10.3 Å apart. There, at one mean-value k-point, away from Γ, VASP relaxed ten defect structures with PBEsol, and then, with r²SCAN, the best at each charge that the defect held. A relaxation stops, often at its first step in the second functional, once it is predicted to gain under 4 meV more in the first or 8 meV in the second, and that gain is counted. One that runs out of steps may have up to 50 meV left. The size correction (after Kumagai and Oba) uses a static permittivity of 21 to 29 by axis.", "This Li has no valence electron left to give once the defect's charge is −1, so at +1 the further holes are on the host's atoms. Only the nearest neighbours are listed, so longer bonds may be left out.", "The remaining notes are on the crystal's structure and ground state.", "The gap in r²SCAN is typically 20 to 30% too narrow, by our tests."], "caution": "Some of these results are doubtful; see the notes after them.", "values": {"host_band_gap_eV": 4.79, "stable_charges": [1, 0, -1], "transition_levels": [{"charges": "+1/0", "above_valence_band_eV": 0.69, "below_conduction_band_eV": 4.1}, {"charges": "0/-1", "above_valence_band_eV": 0.92, "below_conduction_band_eV": 3.86}]}, "structure": {"cell": {"a": 3.849, "c": 12.575}, "sites": [["Sr", "2a", 0, 0, 0], ["La", "2a", 0, 0, 0.2836], ["Ga", "2a", 0, 0, 0.6353], ["O", "2a", 0, 0, 0.4739], ["O", "2a", 0, 0, 0.8068], ["O", "4b", 0, 0.5, 0.147]], "relaxed_in": "r²SCAN", "starting_structure": "a calculated one from the Materials Project"}, "ground_state": {"method": "r²SCAN", "program": "our DFT code", "energy_above_hull_meV_per_atom": 0, "magnetic_order": "none"}, "notes_on_the_results": {"notes": ["VASP then ran HSE06 on four of the defect's structures and on the perfect cell, with the atoms held. Those are the states that were stable in r²SCAN or might become so, and the hybrid hasn't tested any other charge. The valence-band top is the perfect cell's highest level, moved by r²SCAN's step from its k-point to the true top, and the gap of 4.8 eV is HSE06's by our DFT code.", "As the Fermi level rises through the gap, the defect's charge goes from +1 to 0, then −1. (+1/0) lies 0.69 eV above the valence-band top and 4.10 eV below the conduction-band bottom. (0/−1) lies 0.92 eV above the valence-band top and 3.86 eV below the conduction-band bottom.", "Counting from the valence-band top, the study from r²SCAN's energies, in the same gap, has (+1/0) unsettled at 0.25 eV; (0/−1) at 1.10 eV. That study's energy at a charge of 0 isn't plain r²SCAN's, whose self-interaction tends to spread a carrier. The trapped hole's energy is taken from its orbital, as calculated in the same structure without that carrier.", "At a charge of −1, it has 4 O at 2.07 to 2.41 Å, where Sr had 9 O at 2.43 to 2.74 Å (of which 5 O are now 3.04 to 3.44 Å away), and lies 0.8 Å off the site. At a charge of 0, with one unpaired electron and 82% of the atoms' spin on one O, it has 4 O at 2.11 to 2.21 Å, where Sr had 9 O at 2.43 to 2.74 Å (of which 5 O are now 2.95 to 3.56 Å away), and lies 0.9 Å off the site. At a charge of +1, it has 4 O at 2.06 to 2.38 Å, where Sr had 9 O at 2.43 to 2.74 Å (of which 5 O are now 3.01 to 3.30 Å away), and lies 0.6 Å off the site, and one O atom has moved 0.8 Å off its site, and two O have formed a bond of 1.53 Å.", "At a charge of +1, HSE06 leaves a force of 0.7 eV/Å, net of any in the perfect cell, on an atom, so that state might gain up to some tenths of an eV by relaxing. With self-interaction taken out, the study in r²SCAN traps a hole 1.10 eV from the valence-band top, at a charge of 0. Methods can differ by half an eV or more on such a carrier, even on one structure.", "Much of the conduction-band bottom lies on La, whose 4f levels r²SCAN misplaces, so the defect's levels are less sure than usual.", "The charge 0 is stable by only 0.12 eV, which is within this method's error, so it may not be stable at all. In the study in r²SCAN, the last hole at a charge of +1 is bound hardly more deeply, if at all, than one that traps itself in the perfect crystal, which gains 0.59 eV with its self-interaction avoided. So it may belong or pass to the host, and that charge may not be stable. HSE06 often makes so wide a gap too narrow, by a few tenths of an eV or, in the widest, by over 2 eV, so levels may lie further from one edge or both than is given, and one just inside the true gap may be missed."]}, "run_times": {"this_property": ["Our DFT code, r²SCAN single point (7 atoms, 100 k-points): 5 s on 4 vCPUs (Intel Xeon).", "Our DFT code, HSE06 single point with band energies (7 atoms, 75 k-points, bands at 4 k-points): 23 s on 16 vCPUs (Intel Xeon).", "Our DFT code, r²SCAN single point with band energies (7 atoms, 243 k-points, bands at 4 k-points): 5 s on 4 vCPUs (Intel Xeon).", "Our DFT code, r²SCAN DFPT Γ-point phonons, permittivity and Born charges with their ground state (7 atoms, 100 k-points, further k-points of its own for the field's response): 29 s on 4 vCPUs (AMD EPYC).", "pydefect, finite-size charge corrections, 24 runs: 2 to 5 s each on 4 vCPUs, summing to 63 s.", "Its runs, timed or not, include those on the perfect crystal, and the semilocal search for the defect's structures."]}}